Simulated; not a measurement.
{"step": "CH2NH* → CHNH* + H*", "face": "Ru(0001)", "about": "Part of a network of reactions for the thermal atomic layer deposition of Ru on itself. The slab was cut from the crystal at rev-vdW-DF2's lattice (a = 2.711, c = 4.276 Å), and is 6.4 Å thick, with its lowest 50% of atoms held. In rev-vdW-DF2's tests of this slab with Cl, CO and an adatom, a finer k-mesh than the energies' moved an energy of adsorption by up to 0.01 eV (0.5%), a wider cell (where the site was the same) by 0.01 eV (0.6%), and more held layers by 0.07 eV (3.3%), where the percentages are of those energies' mean size.", "method": "Plane-wave PAW DFT in our DFT code. rev-vdW-DF2 made the structures and vibrations, from starts that learned potentials proposed, and r²SCAN+rVV10, optB88-vdW and RPBE are single points on those structures. optB88-vdW is close kin to rev-vdW-DF2, so their agreement shows little, and RPBE has no dispersion, so it binds large fragments too weakly. A star marks what is adsorbed. Each fragment is alone in its cell on a clean face, where a film that grows is crowded and rough. Energies are electronic, with no zero-point energy unless they say so. The slab is Ru64, with its lowest 32 atoms held, in a cell of 1.02 nm² by 22.5 Å, with a dipole correction. Its k-mesh is 2×2 shifted for structures and 3×3 shifted for energies, which are extrapolated from a Gaussian smearing of 0.2 eV. Each energy had a search for lower electronic states. rev-vdW-DF2's also tested for a magnet, and the other methods have spin only where it found one. Wavenumbers are with the slab held still, so by the reduced mass the stretch of a bond to one of its atoms is too low, by up to about half where that atom is much the lighter. Reactants and products are each at their lowest found, and apart, from runs that aren't among those timed here. Free molecules and solids were relaxed in rev-vdW-DF2 too, in cells and meshes of their own, and each method has one cutoff for them and the slab. Atoms count as bonded within 1.22 times the sum of their covalent radii plus 0.1 Å, and hollows of different stacking aren't told apart.", "search": "The learned potential PET-MAD began 18 scans and 40 guesses with the bonds half made, and refined the lowest, which it also tried at 24 other places. DFT tried 1 of the lowest paths, and a lower one may exist. Moves between sites and conformers are taken to be faster than the step. One calculator jumped between all these structures, which is the likely cause of any warning on its trajectory's energy.", "known_errors": ["Against 15 barriers of small molecules on Ru, Rh, Ir and NiAl, derived from measurements (three are those of functionals that match molecular beams, one of them RPBE), the mean absolute error was 0.41 eV (46% of the mean size) in rev-vdW-DF2, 0.50 (55%) in r²SCAN+rVV10, 0.35 (39%) in optB88-vdW and 0.16 (18%) in RPBE. On average rev-vdW-DF2 put the 7 from the gas 0.56 eV (77%) too low, the 5 splittings on the surface 0.29 eV (31%) too low and the 3 recombinations 0.28 eV (22%) too high. In rev-vdW-DF2, 29 differences between them of over 0.2 eV (0.87 on average) were 58% off, and 86% had the right sign. So rev-vdW-DF2 missed our pass mark (0.2 eV and 25%, with differences under 50% off and 85% right in sign). RPBE met it. Trends between faces are barely tested. No measured case had a halogen, a precursor or a large ligand, or was on Mo or a silicide.", "A random 162 steps were searched again on PET-MAD alone, about three times as hard and from another seed. In rev-vdW-DF2 its top was over 0.1 eV lower (about 14% of a typical barrier) in 24, and that much higher in 11. Only 10 of the lower ones were converged saddles that lead to the products, and those were at most 0.5 eV lower.", "As a test of the program alone, VASP made r²SCAN+rVV10 single points on the same structures for 1099 steps of smaller fragments without spin. Its barriers differed from our DFT code's by a mean 0.004 eV (0.6% of their mean size), and by at most 0.03."], "outcome": "The top is a saddle that was converged on DFT's forces, with a negative curvature along its mode. DFT relaxations from its two sides gave the structures before and after it. Those could stop at 0.05 eV/Å, so either may be a shelf and no true minimum.", "top_above_the_reactants_eV": {"rev-vdW-DF2": 0.13, "r²SCAN+rVV10": 0.05, "optB88-vdW": 0.22, "RPBE": 0.19, "range": "0.17 eV, 115% of their mean size (0.17 eV without RPBE)"}, "top_above_the_free_molecule_eV": {"rev-vdW-DF2": -1.82, "r²SCAN+rVV10": -2.08, "optB88-vdW": -1.64, "RPBE": -0.86, "range": "1.22 eV, 76% of their mean size (0.44 eV without RPBE)", "signs": "agree"}, "reaction_energy_eV": {"rev-vdW-DF2": -0.48, "r²SCAN+rVV10": -0.57, "optB88-vdW": -0.38, "RPBE": -0.4, "range": "0.19 eV, 42% of their mean size (0.19 eV without RPBE)", "signs": "agree"}, "rates": {"about": "By transition-state theory, at kT/h over the highest in free energy of the top and the two sides, with no tunnelling, diffusion or count of equivalent paths. Where two fragments meet, a constant is per site, and is to be multiplied by both coverages. The adsorbate's atoms vibrate harmonically on a rigid slab, with imaginary modes and those under 50 cm⁻¹ raised to that, which understates the entropy of what is loosely bound.", "°C": [200, 300, 400], "forward": {"rev-vdW-DF2_zero_point_change_to_the_top_eV": -0.13, "rev-vdW-DF2_prefactor_over_the_top_at_300_°C_per_s": "7.7e+12", "log10_rate_constant_per_s": {"rev-vdW-DF2": [12.8, 12.9, 13.0], "r²SCAN+rVV10": [13.0, 13.1, 13.1], "optB88-vdW": [11.8, 12.0, 12.2], "RPBE": [12.2, 12.4, 12.5], "range": [1.2, 1.1, 0.9], "range_without_RPBE": [1.2, 1.1, 0.9]}}, "backward": {"rev-vdW-DF2_zero_point_change_to_the_top_eV": 0.0, "rev-vdW-DF2_prefactor_over_the_top_at_300_°C_per_s": "9.7e+12", "log10_rate_constant_per_s": {"rev-vdW-DF2": [6.5, 7.7, 8.5], "r²SCAN+rVV10": [5.6, 7.0, 8.0], "optB88-vdW": [6.5, 7.7, 8.5], "RPBE": [6.7, 7.8, 8.6], "range": [1.1, 0.8, 0.6], "range_without_RPBE": [0.9, 0.7, 0.5]}}, "from_the_gas": {"about": "Of an ideal gas that is trapped at every collision, and then either leaves or takes this step, on 15 sites a nm².", "collisions_per_site_and_s_at_10_Pa": [15000.0, 14000.0, 13000.0], "log10_chance_per_collision": {"rev-vdW-DF2": [0.0, 0.0, 0.0], "r²SCAN+rVV10": [0.0, 0.0, 0.0], "optB88-vdW": [0.0, 0.0, 0.0], "RPBE": [0.0, 0.0, 0.0], "range": [0.0, 0.0, 0.0], "range_without_RPBE": [0.0, 0.0, 0.0]}}}, "in_rev-vdW-DF2": {"apart": {"CH2NH*": "C to 1 Ru; N to 2 Ru", "CHNH*": "C to 2 Ru; N to 2 Ru", "H*": "H to 3 Ru"}, "along_the_path": {"before": {"eV_against_the_top_on_the_structures_mesh": -0.12, "parting_C1–H3_Å": 1.18, "bonded": "C to 2 Ru; H to 1 Ru; N to 2 Ru"}, "top": {"eV_against_the_top_on_the_structures_mesh": 0.0, "parting_C1–H3_Å": 1.5, "bonded": "C to 2 Ru; H to 1 Ru; N to 2 Ru"}, "after": {"eV_against_the_top_on_the_structures_mesh": -0.6, "parting_C1–H3_Å": 2.75, "bonded": "C to 2 Ru; H to 3 Ru; N to 2 Ru"}}, "at_the_top": {"bonds_to_the_slab_Å": {"C1–Ru(s)": [2.07, 2.21], "H3–Ru(s)": [1.69], "N4–Ru(s)": [2.08, 2.2]}, "own_bonds_Å": {"C1–H2": 1.1, "C1–N4": 1.38, "N4–H5": 1.02}, "bader_charge_e": -0.46, "bader_charges_e": {"C1": 0.19, "H2": 0.07, "H3": -0.04, "N4": -1.07, "H5": 0.39}, "work_function_eV": {"clean": 5.3, "with_it": 4.62}, "d_band_centre_of_the_bonded_atoms_when_clean_eV": -1.46, "largest_move_of_a_slab_atom_Å": 0.1, "wavenumbers_cm-1": "756i 229 245 306 443 555 611 695 893 1092 1184 1260 1788 3003 3360", "structure_Å": "C1 0.00 0.00 1.74; H2 -0.11 -0.66 2.61; H3 1.50 0.14 1.74; N4 -0.68 1.19 1.73; H5 -1.28 1.43 2.53; Ru(s) -1.49 -0.05 0.10; Ru(s) 1.24 -0.10 0.09; Ru(s) -0.16 2.31 0.05"}}, "notes": ["No barrier was sought between the gas and its adsorbed state."], "run_times": ["a search for a fragment's poses with the learned potential PET-MAD (69 atoms): 102 s on 16 vCPUs (AMD EPYC).", "a search for a step's saddles with the learned potential PET-MAD (69 atoms): 454 s on 16 vCPUs (AMD EPYC).", "rev-vdW-DF2 search for a saddle and its ends in our DFT code, with the learned potential PET-MAD choosing the steps (69 atoms): 218 s on 16 vCPUs (AMD EPYC).", "rev-vdW-DF2 relaxation of a slab in our DFT code (64 atoms): 29 s on 16 vCPUs (AMD EPYC).", "rev-vdW-DF2 single point on a slab in our DFT code, with a search for lower electronic states, 3 runs (64 to 69 atoms): 16 to 310 s each on 16 vCPUs (AMD EPYC).", "r²SCAN+rVV10 single point on a slab in our DFT code, with a search for lower electronic states, 2 runs (64 to 69 atoms): 107 to 130 s each on 16 vCPUs (AMD EPYC).", "optB88-vdW single point on a slab in our DFT code, with a search for lower electronic states, 2 runs (64 to 69 atoms): 32 to 43 s each on 16 vCPUs (AMD EPYC).", "RPBE single point on a slab in our DFT code, with a search for lower electronic states, 2 runs (64 to 69 atoms): 24 to 27 s each on 16 vCPUs (AMD EPYC).", "rev-vdW-DF2 force constants of an adsorbate by finite differences in our DFT code (69 atoms): 284 s on 16 vCPUs (AMD EPYC)."]}